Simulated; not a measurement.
{"material": "amorphous Ge₁₇Se₅₀Te₃₃", "nominal_atomic_percent": {"Ge": 17.0, "Se": 50.0, "Te": 33.0}, "how_its_cells_were_made": "A learned potential (a NEP) cooled 6 melts of about 100 atoms (starting temperature 1200 K) at 0.7 K/ps, under 0.3 GPa, and another, PET-MAD, annealed them. VASP, in r²SCAN+rVV10 without spin, then relaxed each glass's atoms and volume at 0 K. The melts were cooled under a load, which was chosen to bring six trial glasses near their measured densities. So fast a quench leaves more disorder than a real glass has, and the composition may really crystallise or unmix.", "cell": "Number 5 of 6. One cell's values scatter about the glass's.", "atoms_in_the_cell": {"Ge": 17, "Se": 50, "Te": 33}, "structure": {"method": "A learned potential's quench, last relaxed in r²SCAN+rVV10 by our DFT code.", "cubic_cell_side_angstrom": 14.91, "positions_angstrom": {"Ge": [[11.11, 4.97, 6.63], [13.98, 14.83, 1.98], [9.53, 13.25, 9.92], [7.01, 6.91, 13.65], [12.42, 8.12, 2.5], [2.17, 1.11, 0.53], [14.45, 5.34, 2.92], [12.06, 14.27, 13.98], [4.85, 13.06, 4.9], [2.26, 13.66, 3.36], [13.77, 3.05, 5.34], [6.43, 8.74, 10.79], [1.78, 6.12, 0.15], [8.94, 1.29, 10.35], [8.27, 3.46, 5.0], [9.61, 5.87, 2.83], [11.65, 10.57, 5.13]], "Se": [[12.43, 10.27, 14.66], [3.6, 0.19, 4.74], [7.84, 2.98, 9.08], [11.36, 6.35, 1.26], [10.92, 9.14, 6.84], [8.65, 9.1, 11.63], [10.3, 12.71, 13.51], [8.91, 11.48, 8.51], [12.78, 3.69, 3.3], [14.05, 10.43, 11.35], [11.74, 0.28, 2.66], [2.86, 13.81, 1.09], [13.99, 9.33, 1.23], [1.5, 7.29, 12.99], [13.45, 4.75, 6.95], [6.78, 13.09, 3.44], [7.2, 5.42, 5.79], [12.93, 0.95, 6.04], [10.98, 11.99, 11.37], [3.12, 11.6, 4.15], [10.11, 2.21, 12.26], [10.5, 0.23, 8.87], [8.89, 3.62, 2.67], [10.32, 6.0, 8.67], [4.92, 10.71, 1.01], [7.0, 7.75, 8.71], [6.66, 1.83, 5.44], [1.89, 1.02, 13.06], [12.84, 0.05, 11.84], [13.95, 13.33, 0.16], [2.58, 13.27, 8.69], [3.49, 4.53, 14.37], [0.22, 1.94, 1.58], [1.73, 4.83, 3.59], [7.85, 7.44, 2.27], [7.73, 14.29, 11.08], [13.87, 7.29, 4.16], [10.18, 2.83, 6.28], [14.86, 13.56, 3.78], [14.45, 5.42, 0.54], [4.11, 1.97, 8.47], [10.73, 9.69, 3.11], [14.03, 10.46, 5.24], [5.54, 12.66, 7.1], [3.27, 7.34, 8.51], [10.92, 12.79, 5.38], [10.1, 6.55, 5.08], [5.11, 7.54, 12.35], [5.29, 10.7, 10.07], [2.46, 7.65, 1.85]], "Te": [[5.6, 9.73, 7.61], [8.07, 3.22, 13.4], [7.32, 14.8, 14.72], [12.52, 8.76, 12.64], [3.29, 6.56, 6.1], [8.42, 12.6, 6.27], [7.38, 9.46, 5.28], [6.11, 6.04, 1.02], [5.52, 3.34, 10.02], [4.25, 14.71, 9.97], [2.57, 9.87, 0.57], [12.37, 9.94, 8.84], [4.98, 4.01, 5.83], [0.74, 5.33, 11.53], [0.11, 1.3, 9.38], [8.59, 5.61, 12.04], [3.98, 12.84, 12.68], [1.64, 10.08, 10.71], [5.96, 11.17, 13.61], [4.85, 8.59, 4.67], [0.37, 0.25, 6.79], [14.45, 1.95, 12.58], [12.97, 4.88, 11.83], [0.5, 13.57, 10.21], [12.47, 6.77, 9.74], [6.76, 0.55, 2.45], [8.48, 8.99, 14.19], [1.43, 2.72, 5.26], [14.13, 11.71, 7.48], [5.09, 0.46, 13.25], [4.05, 2.82, 1.25], [1.5, 9.3, 8.11], [11.01, 1.29, 0.44]]}}, "density": {"method": "The volume that VASP's r²SCAN+rVV10 gave after the learned potential's quench.", "known_error": "It was about 4% under the measured density in 32 chalcogenide glasses and films.", "g_per_cm3": 4.71}, "thermal_conductivity": {"method": "Calculated by the harmonic theory of Allen and Feldman, in r²SCAN+rVV10 without spin, by our plane-wave PAW DFT code. That relaxed the cell's atoms again at its volume, to 0.003 eV/Å, and found its force constants by perturbation theory, at 300 eV and Γ. They were interpolated to 4×4×4 wavevectors, with the long-ranged forces of the Born charges. A mode's diffusivity sums its couplings to the others by the heat flux, and we gave that sum's delta function a Gaussian's standard deviation of 0.33 meV, which is four spacings of the lower half of the modes. The modes have Bose–Einstein statistics, and the structure is frozen at every temperature. Anharmonicity, the long free paths of sound waves, any electrons' heat and a film's interfaces are left out.", "known_error": "It usually reads low, and it failed its check on changes. For about 35 chalcogenide glasses and films at room temperature, it gave a median of about 0.75 of the measured value, and 0.6 to 1.15 for eight in ten. Most bulk selenides read about 0.7, as did Ge₂Sb₂Te₅, the best-measured film, while one laboratory's films and two Te-rich glasses mostly read high. It followed the changes among bulk Ge–Ga–Se glasses, but among like tellurides it did worse than assuming none. Other temperatures are unchecked, and many such glasses soften or crystallise below 600 K.", "at_300_k_w_per_m_k": 0.127, "along_x_y_and_z_at_300_k_w_per_m_k": [0.122, 0.124, 0.136], "by_temperature_w_per_m_k": {"100 K": 0.119, "150 K": 0.124, "200 K": 0.126, "250 K": 0.127, "300 K": 0.127, "400 K": 0.128, "500 K": 0.128, "600 K": 0.128}}, "dielectric_response": {"method": "Perturbation theory in r²SCAN+rVV10 by our DFT code, on one shifted k-point, with the ions' part from the harmonic modes at Γ. One soft mode can dominate that part in a cell.", "known_error": "These weren't checked against measurements, and defect levels in a quenched cell's gap can inflate them. In 99 chalcogenide cells the electronic constant was a median 6% above that of a method in VASP, and the static one 9%. In this cell, the program warned that the k-points may be too few for this response.", "electronic_dielectric_constant": 9.49, "static_dielectric_constant": 14.4, "mean_born_charges_e": {"Ge": 2.51, "Se": -1.22, "Te": 0.55}}, "run_times": ["r²SCAN+rVV10 relaxation, perturbation theory with a field and Allen–Feldman sums in our DFT code (100 atoms): 2,991 s on 16 vCPUs (AMD EPYC)."]}